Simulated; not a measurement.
{"formula": "SrLa2O4", "space_group": "Pnma", "property": "band gap", "method": {"name": "HSE06, without phonons or spin–orbit coupling, but for the values that name the coupling", "program": "dft"}, "notes": ["HSE06's band edges were sought on its k-mesh, at points where the ground state's bands lie at or near their edges, and where its own levels pointed to a narrower gap. So a place that symmetry doesn't fix is usually taken from those bands, and is only rough.", "Coordinates of k are in the reciprocal axes of the conventional cell."], "caution": "The crystal's structure or ground state is in some doubt; see the notes after the results.", "structure": {"cell": {"a": 10.286, "b": 3.671, "c": 12.36}, "sites": [["Sr", "4c", 0.2572, 0.25, 0.1451], ["La", "4c", 0.063, 0.25, 0.8801], ["La", "4c", 0.1008, 0.25, 0.3923], ["O", "4c", 0.0173, 0.25, 0.2111], ["O", "4c", 0.0615, 0.25, 0.5855], ["O", "4c", 0.2722, 0.25, 0.805], ["O", "4c", 0.3513, 0.25, 0.5084]], "relaxed_in": "r²SCAN", "starting_structure": "a calculated one from the Alexandria database"}, "values": {"band_gap_eV": 4.71, "gap_type": "indirect", "valence_top_at": "near k = (0, 0.43, 0.11)", "conduction_bottom_at": "Γ", "least_direct_gap_eV": 4.75, "least_direct_gap_at": "Γ", "band_gap_with_spin_orbit_eV": 4.67}, "ground_state": {"method": "r²SCAN", "program": "dft", "energy_above_hull_meV_per_atom": 43, "band_gap_eV": 3.71, "magnetic_order": "none"}, "notes_on_the_results": {"notes": ["The gap with spin–orbit coupling is HSE06's, less the 0.04 eV that the coupling takes from the gap in r²SCAN on this structure.", "The remaining notes are on the crystal's structure and ground state.", "Learned potentials relaxed some other structures of this formula and put them higher, and DFT didn't calculate them, so one may still be lower."], "on_the_method": {"known_error": "In our tests on crystals other than halides to which it gave 4 to 6 eV, HSE06 missed 14 measured band gaps by 0.4 eV on average, nearly always too narrow, and 28 edges of absorption by as much, either way."}}, "run_times": {"this_property": ["HSE06 single point with band energies (28 atoms, 12 k-points, bands at 6 k-points): 29 s on 16 vCPUs (AMD EPYC).", "r²SCAN+SOC single point with band energies (28 atoms, 20 k-points, with a search for the band edges over many further k-points): 54 s on 16 vCPUs (AMD EPYC).", "Together these used 22 vCPU-minutes.", "Of these, the runs added for a study of the band edges with spin–orbit coupling (methods run: r²SCAN+SOC) used 14 vCPU-minutes.", "A calculation may also rest on runs that weren't added for it."]}}